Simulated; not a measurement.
{"formula": "K3Ta2AsSe11", "space_group": "Cc", "property": "relaxed structure and ground state", "method": {"name": "BEEF-vdW", "program": "VASP 6.6.1", "in_general": "The crystal is relaxed with density functional theory in VASP, a plane-wave PAW code, using BEEF-vdW, a nonlocal van der Waals functional that was trained on molecules, solids and surfaces, with spin. DFT starts from a learned potential's guess (PET-MAD or PET-OMat) where that lies near the starting structure, and from the starting structure too where the guess goes far. A few collinear magnetic orders are tried wherever a moment survives, and the relaxation keeps the starting symmetry unless such an order lowers it. All this is at 0 K, for perfectly ordered crystals, without zero-point energy, spin–orbit coupling or a Hubbard U. VASP gives the energies, forces and stresses, and our own optimiser moves the atoms and the cell, with the stress corrected for the finite cutoff."}, "values": {"volume_Å3_per_atom": 30.34, "density_g_per_cm3": 4.58, "formation_energy_eV_per_atom": -0.733, "band_gap_eV": 1.26, "least_direct_gap_eV": 1.3, "magnetic_order": "none"}, "structure": {"cell": {"a": 15.278, "b": 13.433, "c": 10.199, "beta": 99.7}, "sites": [["K", "4a", 0, 0.0683, 0], ["K", "4a", 0.1198, 0.4147, 0.7556], ["K", "4a", 0.2435, 0.0727, 0.6576], ["Ta", "4a", 0.1994, 0.2286, 0.272], ["Ta", "4a", 0.3856, 0.2928, 0.0916], ["As", "4a", 0.4613, 0.151, 0.8236], ["Se", "4a", 0.036, 0.1697, 0.6771], ["Se", "4a", 0.0918, 0.3066, 0.0738], ["Se", "4a", 0.1181, 0.3495, 0.4225], ["Se", "4a", 0.1298, 0.0796, 0.3278], ["Se", "4a", 0.2092, 0.2014, 0.0176], ["Se", "4a", 0.3013, 0.4594, 0.0267], ["Se", "4a", 0.3068, 0.4028, 0.2498], ["Se", "4a", 0.3263, 0.2521, 0.4807], ["Se", "4a", 0.3674, 0.1617, 0.2962], ["Se", "4a", 0.3953, 0.3131, 0.8364], ["Se", "4a", 0.3991, 0.098, 0.0214]], "relaxed_in": "BEEF-vdW", "starting_structure": "a measured one from the Crystallography Open Database", "before_relaxation": {"space_group": "Cc", "cell": {"a": 14.924, "b": 12.938, "c": 9.943, "beta": 100.32}, "sites": [["K", "4a", 0, 0.0675, 0], ["K", "4a", 0.1196, 0.4193, 0.7515], ["K", "4a", 0.2468, 0.0768, 0.6657], ["Ta", "4a", 0.2014, 0.2274, 0.272], ["Ta", "4a", 0.3861, 0.2904, 0.0871], ["As", "4a", 0.4651, 0.1494, 0.818], ["Se", "4a", 0.0383, 0.1704, 0.6733], ["Se", "4a", 0.0902, 0.3098, 0.0718], ["Se", "4a", 0.1208, 0.3481, 0.4265], ["Se", "4a", 0.1297, 0.0765, 0.3289], ["Se", "4a", 0.2062, 0.2015, 0.0126], ["Se", "4a", 0.3006, 0.4625, 0.0241], ["Se", "4a", 0.3089, 0.4046, 0.2488], ["Se", "4a", 0.3337, 0.2471, 0.4821], ["Se", "4a", 0.3703, 0.1554, 0.2944], ["Se", "4a", 0.3952, 0.3136, 0.828], ["Se", "4a", 0.4006, 0.0925, 0.0125]]}}, "measured": ["Measured at an unlisted temperature: a = 14.924 Å, b = 12.938 Å, c = 9.943 Å and β = 100.32° (Do and Kanatzidis, Journal of Alloys and Compounds 381, 41, 2004; COD 1536479). The relaxed volume is 9.2% larger. In the measured cell, the relaxed fractional coordinates put every atom within 0.12 Å of its measured place."], "notes_on_the_results": {"notes": ["Relaxed K₃Ta₂AsSe₁₁: space group Cc, 34 atoms in the primitive cell, 30.34 Å³ per atom, 4.58 g/cm³", "Neighbours: K1 has 10 Se at 3.42 to 4.02 Å [1 more Se at 4.33 Å]. K2 has 12 Se at 3.50 to 4.37 Å [1 more Se at 5.06 Å]. K3 has 10 Se at 3.35 to 4.21 Å and 1 As at 3.62 Å [2 more Se at 4.58 to 4.66 Å]. Ta1 and Ta2 have 7 Se at 2.37 to 2.94 Å [distorted TaSe₇ pentagonal bipyramid]. As has 3 Se (1 at 2.41, 1 at 2.44 and 1 at 2.48 Å) and 1 K at 3.62 Å. Se1 and Se4 have 1 Ta at 2.37 to 2.38 Å and 4 K at 3.35 to 3.69 Å. Se2 has 1 Se at 2.43 Å, 1 Ta at 2.60 Å (Se–Se–Ta 63°) and 3 K (1 at 3.53, 1 at 3.65 and 1 at 4.17 Å). Se3 has 1 As at 2.44 Å, 1 Ta at 2.68 Å (As–Se–Ta 106°) and 2 K at 3.50 and 3.60 Å. Se5 has 1 Se at 2.43 Å, 2 Ta at 2.65 and 2.94 Å and 3 K (1 at 3.64, 1 at 3.95 and 1 at 4.00 Å). Se6 and Se8 have 1 Se at 2.39 to 2.41 Å, 1 Ta at 2.61 to 2.65 Å (Se–Se–Ta 63 to 64°) and 2 K at 3.38 to 3.62 Å. Se7 and Se9 have 1 Se at 2.39 to 2.41 Å, 2 Ta at 2.63 to 2.89 Å and 2 K at 3.58 to 4.08 Å. Se10 has 1 As at 2.41 Å, 1 Ta at 2.65 Å (As–Se–Ta 93°) and 1 K at 4.02 Å. Se11 has 1 As at 2.48 Å, 1 Ta at 2.73 Å (As–Se–Ta 90°) and 3 K (1 at 3.73, 1 at 3.79 and 1 at 4.07 Å). The shortest Ta–Ta distance is 3.74 Å.", "Formation energy: −0.733 eV per atom, from bcc K (space group Im-3m), bcc Ta (space group Im-3m), grey As (space group R-3m) and trigonal Se (space group P3_121).", "Magnetism: no moments survive from a start with parallel spins.", "Band gap (BEEF-vdW): 1.26 eV, indirect, from a point near k = (0, 0.67, 0) to a point near k = (0.89, 0, −0.56). The least direct gap is 1.30 eV, at a point near k = (0.74, 0, 0.41). Here k is in the reciprocal axes of the conventional cell."]}, "run_times": {"this_calculation": ["The learned potential PET-MAD, first guess at the structure, which DFT may not use (34 atoms): 11 s on 4 vCPUs (Intel Xeon).", "VASP, BEEF-vdW single point, 2 runs (34 atoms): 3.4 min (9 k-points, spin-polarised, light settings) and 9.0 min (24 k-points) on 32 vCPUs (Intel Xeon).", "The learned potential PET-OMat, finite-difference Hessian to precondition DFT's relaxation (34 atoms): 18 s on 4 vCPUs (Intel Xeon).", "VASP, BEEF-vdW relaxation (34 atoms, 9 k-points, 4 steps): 17 min on 32 vCPUs (Intel Xeon).", "VASP, BEEF-vdW single point with band energies (34 atoms, 12 k-points, bands at 170 k-points): 53 min on 32 vCPUs (AMD EPYC).", "Together these used 44 vCPU-hours."]}}